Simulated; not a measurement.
{"formula": "BaCuMnSe3", "space_group": "Cmcm", "property": "orbital make-up of the electronic states", "method": {"name": "r²SCAN, with Löwdin's projections of the states", "program": "our DFT code", "known_error": "In our tests on 61 crystals, our DFT code and VASP agreed within 0.05 eV on a centre and 1 point on a share nine times in ten, but another choice of orbitals often changes a share by 10 to 60% of itself, and typically moves a centre by 0.1 eV, or by 0.3 for an early metal's d and 0.7 for a metal's p."}, "notes": ["Our DFT code projects the states on free atoms' orbitals, made orthogonal by Löwdin's method, and our own script averages over energy, so counts and shares are approximate.", "A shell's centre is the mean energy of the middle 80% of its filled states, over all its element's atoms, and its marks are the means around their 10% and 90% points. Its count includes its share of the bonds, so a formally empty shell has one too.", "Energies are from the Fermi level, and states are counted down to −12 eV, or −17 for Ba 5p and Se 4p. A shell may have gaps between its marks, so its centre is a mean and needn't be a level. Weight in a distant band can pull a mark far out, and the centre too.", "Densities of states are of both spins, and are converged to about 5%, except beside narrow peaks and in dips. Those at the Fermi level are averaged over about 0.1 eV, so beside a steep edge they take in its tail.", "The rest of the states lies in shells that aren't named, such as most elements' outer s, or in no orbital, as between the atoms. Most metals' empty p shells aren't projected on, so their neighbours' counts and shares take in part of that weight.", "The empty d shell of Ba is projected on for the shares, and not for the counts.", "The d shell of Ba is wide enough to take in part of the neighbours' states, so its weight at the Fermi level can be too high.", "These states are calculated without spin–orbit coupling, which would split Ba 5p and Se 4p.", "The remaining notes are on the crystal's structure and ground state.", "Without a U, r²SCAN can turn an insulating sulfide or selenide with moments into a metal, as r²SCAN did GaV₄S₈ in our tests, though most such metals had no gap in HSE06 either.", "r²SCAN can give a metal moments that are too large, or that the real one lacks, and can choose the wrong order."], "values": {"filled_shells": {"Ba 5p": {"electrons_per_atom": 6.0, "centre_eV": -13.09, "lower_mark_eV": -13.9, "upper_mark_eV": -12.2}, "Cu 3d": {"electrons_per_atom": 9.7, "centre_eV": -2.23, "lower_mark_eV": -3.6, "upper_mark_eV": -0.8}, "Mn 3d": {"electrons_per_atom": 5.3, "centre_eV": -3.36, "lower_mark_eV": -4.4, "upper_mark_eV": -1.6}, "Se 4p": {"electrons_per_atom": 5.1, "centre_eV": -2.8, "lower_mark_eV": -4.8, "upper_mark_eV": -0.6}}, "states_at_the_fermi_level_per_eV_per_atom": 0.49, "mean_states_per_eV_per_atom_in_ranges_from_the_fermi_level": {"−1.5 to 0 eV": 0.82, "−0.3 to 0 eV": 0.52, "0 to 0.3 eV": 0.51, "0 to 1.5 eV": 0.11}, "shares_at_the_fermi_level_percent": {"Se 4p": 63, "Cu 3d": 19, "Mn 3d": 11, "Ba 5d": 4, "the rest": 4}, "states_at_the_fermi_level_per_eV_per_atom_of_its_element": {"Ba 5d": 0.11, "Cu 3d": 0.54, "Mn 3d": 0.32, "Se 4p": 0.61}}, "structure": {"cell": {"a": 4.048, "b": 13.784, "c": 10.063}, "sites": [["Ba", "4c", 0, 0.2496, 0.25], ["Cu", "4c", 0, 0.5362, 0.25], ["Mn", "4a", 0, 0, 0], ["Se", "4c", 0, 0.9403, 0.25], ["Se", "8f", 0, 0.3721, 0.546]], "relaxed_in": "r²SCAN", "starting_structure": "a calculated one from the Alexandria database"}, "ground_state": {"method": "r²SCAN", "program": "our DFT code", "energy_above_hull_meV_per_atom": 48, "magnetic_order": "ferromagnetic"}, "notes_on_the_results": {"notes": ["Within 1.5 eV of the Fermi level the density of states, per eV and atom and averaged over about 0.1 eV, is highest (1.33) at the lower end of that range. Unaveraged, it is under 0.002, as in a gap or a very light band, from about +0.38 to +1.28 eV."]}, "run_times": {"this_property": ["Our DFT code, r²SCAN single point with density of states, 2 runs (12 atoms, 324 k-points, 2,023-point k-mesh for the density of states, spin-polarised): 99 s to 2.3 min each on 16 vCPUs (AMD EPYC).", "Of these, the runs added for the analysis of the shells (methods run: r²SCAN) used 37 vCPU-minutes.", "Of these, the runs added for the analysis of the Fermi level (methods run: r²SCAN) used 26 vCPU-minutes.", "A calculation may also rest on runs that weren't added for it."]}}